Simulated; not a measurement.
{"material": "amorphous SiO₂/largely crystalline HfO₂ with an oxide layer of W, at 10.9×10¹⁴ cations/cm²", "family": "thinner and thicker dipole layers between amorphous silica and largely crystalline hafnia", "design": {"dopant": "W", "codopant": null, "share": 50, "cations": 12}, "added_cations_1e14_per_cm2": {"W": 10.88}, "method": "Learned potentials made this structure. NEP89 quenched the two films, and PET-MAD relaxed them, and then, with every mass set to 25 u, melted the middle of the stack at 5000 K, held it at 3200 K for 4.5 ps, cooled it to 1400 K in 9 ps and then to 100 K, and relaxed it. r²SCAN at 500 eV (PAW, Γ point, dipole correction) then relaxed it for up to 12 steps, towards 0.12 eV/Å. Atoms tagged 0 stayed where the potentials put them, and those tagged 2 moved as one body. The undoped stacks' and crystalline oxides' values were calculated beforehand in the DFT code, with the same PAW files. A threshold shift is the vacuum step of a blank, which is the same stack with a layer of HfO₂, less this stack's. Each film's order is measured by the strongest Bragg peak of its outermost 12 cations, which is 1 in a perfect crystal. With only that many atoms, even a glass has a sizeable peak by chance. They are mostly atoms that are held during the melt, so either film can be less ordered nearer the layer. A cell counts only if a chain of bonds to oxygen joins the silica to the hafnia. By our own rule, a bond is within 1.25 times the sum of two covalent radii, or 3.1 Å for Ag, Cd, Hg, Tl, Pb, Bi and Po. This test wasn't applied to the blank's cells, or to those of the check against measurements. The blank's layer has as many cations as this one. What HSE06 adds to the blank is taken from a blank with eight.", "check_against_measurements": "At this dose the method failed its check. With La, Al and Y, mean shifts from the blank were 0.37 V off, where predicting no shift gives 0.29, though the three came out in the measured order. From the stack with no layer, which wasn't the check's zero, they were 0.20 V off. The measured values were interpolated or scaled from other doses, and the other elements and quantities are unchecked at this one. No measured shift was compared for W.", "limits": "There is no silicon channel, gate metal or fixed charge, and the layer was put at the interface by hand. The potentials have no explicit long-range electrostatics. PET-MAD's energies favour large dipoles more than r²SCAN's do, so it probably exaggerates differences between layers. The slab's free faces can set its gap. The melt's height is fixed by an assumed volume for each oxide, which the added thickness mostly repeats.", "zero_of_the_shifts": "The blank only adds HfO₂ to HfO₂, which should shift nothing, yet its vacuum step lies 0.41 ± 0.05 V from that of the stack with no layer, for an unknown cause. So the zero of these shifts is unsure by about that much, and those from the blank were mostly more negative than the measured ones. This layer's mean shift is negative from the blank and positive from the stack with no layer, so the calculation doesn't show which way it moves a threshold.", "threshold_shift_of_all_cells_V": {"mean": -0.392, "standard_error": 0.086, "cells": 108, "mean_from_the_stack_with_no_layer": 0.01}, "r2SCAN": {"vacuum_step_hafnia_less_silica_eV": -0.973, "slab_gap_eV": 2.521, "highest_filled_state_shares": {"Si": 0.0, "O": 0.95, "Hf": 0.05, "W": 0.01}, "lowest_empty_state_shares": {"Si": 0.02, "O": 0.39, "Hf": 0.0, "W": 0.59}, "threshold_shift_V": -0.751, "largest_force_left_eV_per_angstrom": 1.093, "dopants": {"W": {"effective_coordination_number": 4.52, "oxygen_bond_angstrom": 1.835, "share_of_its_oxygens_on_Si": 0.14, "share_of_its_oxygens_on_Hf": 0.54}}, "strongest_Bragg_peak_of_the_outermost": {"Hf": 1.0, "Si": 0.51}, "fewest_bonds_to_cut_to_part_the_films": 5, "Si_O_Si_bridges": 44, "oxygens_on_one_Si": 8, "O_O_bonds": 0}, "structure_from_the_learned_potentials": {"cell_angstrom": [10.5, 10.5, 33.0], "elements": "Si Si O O Si O O Si O Si Si Si O O O O Si Si O O O O Si O O O O O Si O Si O O O O O Si O Si O Si O O O O O O O O O Si O Si Si Si Si O Si O O O O O Si Si O O O O O O Si O O O O O O Hf O O O O O Hf O O Hf O Hf O O Hf O O O Hf Hf O Hf Hf O O Hf O O O O Hf Hf O Hf Hf Hf O O O O Hf O O O O O O O Hf O Hf Hf O O Hf O O O O Hf Hf Hf O Hf O O O O O O O O O O O O O O O W O O O O O W O O O O W O W W W O W O W W W W O O O O O O O O O W O O", "tags": "100111101110010111010010101001011010100111000111111010001110000100111010112212212112222221111121121222211212222121211112221111112122212121211122111111111111111111111111111111111111111111111111", "positions_angstrom": [[7.84, 6.091, 14.224], [10.06, 7.42, 6.419], [2.42, 7.739, 7.558], [3.762, 7.892, 9.775], [0.163, 2.295, 13.392], [0.644, 3.578, 9.492], [6.357, 4.527, 10.735], [6.4, 3.985, 6.966], [5.3, 10.156, 10.495], [2.115, 0.485, 12.284], [10.246, 4.582, 15.617], [7.18, 6.887, 6.113], [9.618, 8.591, 7.471], [3.707, 0.424, 12.548], [2.889, 2.609, 8.482], [0.844, 9.272, 9.838], [10.223, 3.897, 10.755], [7.624, 4.648, 9.753], [6.654, 5.325, 6.023], [10.26, 5.399, 11.374], [2.307, 5.9, 5.762], [6.117, 7.909, 5.382], [4.884, 4.525, 11.406], [0.992, 3.598, 6.956], [4.005, 3.987, 10.17], [8.722, 7.001, 5.554], [7.534, 0.826, 11.102], [6.251, 1.048, 8.53], [8.091, 9.01, 7.836], [4.821, 3.692, 12.795], [3.432, 8.661, 8.408], [1.958, 0.936, 10.719], [4.444, 4.475, 15.53], [0.709, 1.144, 8.403], [8.699, 3.575, 10.32], [4.889, 4.062, 7.535], [9.092, 6.528, 11.39], [2.571, 5.163, 8.236], [4.986, 8.916, 6.008], [1.903, 7.287, 11.418], [1.567, 0.136, 9.35], [9.829, 7.965, 11.393], [0.806, 8.001, 5.515], [0.138, 6.085, 7.18], [6.625, 2.439, 6.385], [10.263, 6.941, 17.797], [9.401, 1.238, 13.229], [8.179, 6.6, 12.726], [0.197, 2.98, 11.96], [8.204, 6.161, 10.063], [3.519, 7.342, 11.271], [2.778, 10.134, 8.401], [0.837, 8.505, 11.275], [1.266, 2.675, 8.291], [3.678, 4.028, 8.602], [6.469, 0.862, 6.905], [4.284, 6.002, 11.658], [4.82, 9.883, 12.032], [6.789, 4.896, 14.019], [7.447, 4.266, 8.165], [7.717, 10.283, 6.849], [4.834, 8.659, 7.614], [3.55, 8.438, 5.321], [6.694, 0.155, 9.83], [1.484, 5.181, 7.01], [7.299, 7.582, 7.599], [4.772, 1.828, 15.145], [7.718, 9.495, 9.335], [0.057, 3.371, 14.575], [5.354, 0.035, 5.98], [4.18, 8.441, 12.245], [2.321, 7.546, 5.943], [4.824, 10.259, 18.066], [2.603, 0.666, 16.481], [3.643, 4.374, 27.628], [6.089, 7.868, 27.676], [7.879, 0.866, 24.039], [6.408, 6.116, 25.864], [7.525, 0.868, 26.144], [4.957, 7.467, 23.606], [3.688, 6.113, 25.668], [10.076, 7.83, 23.691], [7.122, 9.028, 17.121], [8.942, 9.616, 25.667], [7.526, 4.367, 26.15], [8.896, 7.869, 27.624], [3.642, 0.869, 27.619], [2.277, 7.865, 26.145], [6.084, 0.864, 27.669], [1.523, 1.311, 22.388], [8.136, 9.491, 19.592], [0.364, 3.012, 22.273], [9.35, 9.884, 23.501], [5.752, 8.385, 19.744], [8.89, 0.87, 27.62], [9.041, 1.402, 15.992], [8.203, 2.672, 17.349], [10.19, 6.116, 27.253], [6.278, 2.604, 22.705], [2.277, 4.368, 26.15], [4.942, 9.614, 27.247], [6.407, 2.618, 25.861], [1.162, 9.617, 25.866], [10.258, 3.312, 20.359], [8.15, 6.277, 22.101], [6.087, 4.363, 27.679], [2.571, 7.675, 23.976], [8.936, 2.622, 25.667], [4.939, 6.115, 27.255], [2.274, 0.868, 26.148], [3.687, 2.624, 25.669], [6.513, 7.764, 22.344], [7.528, 7.866, 26.149], [4.372, 2.663, 23.622], [1.158, 6.116, 25.858], [2.601, 0.758, 24.097], [2.268, 6.186, 18.834], [3.064, 8.329, 20.026], [9.119, 2.688, 23.327], [8.894, 4.374, 27.625], [3.69, 9.614, 25.663], [1.157, 2.617, 25.858], [5.027, 4.753, 23.387], [5.109, 0.741, 23.776], [2.575, 4.629, 23.998], [7.281, 0.798, 17.644], [9.67, 0.298, 20.045], [10.202, 4.92, 23.663], [10.189, 9.616, 27.254], [6.63, 0.589, 22.331], [0.839, 7.864, 27.675], [0.833, 0.868, 27.677], [4.939, 2.617, 27.254], [0.561, 9.098, 19.373], [0.837, 4.364, 27.675], [7.543, 7.543, 24.119], [3.646, 7.867, 27.618], [3.874, 9.574, 23.579], [10.188, 2.617, 27.252], [4.344, 6.826, 19.688], [10.454, 1.054, 23.769], [6.737, 4.507, 22.07], [6.413, 9.615, 25.856], [8.936, 6.118, 25.667], [8.71, 1.133, 21.717], [4.361, 7.104, 14.906], [4.896, 9.632, 15.624], [9.254, 5.641, 14.894], [4.419, 5.045, 18.61], [9.766, 10.282, 17.829], [10.169, 5.205, 19.608], [4.963, 7.303, 17.554], [9.144, 2.135, 19.146], [1.275, 9.59, 12.405], [1.531, 1.449, 13.441], [0.836, 1.395, 20.404], [7.814, 9.332, 22.305], [4.289, 0.712, 16.535], [3.398, 6.17, 21.686], [6.832, 3.197, 15.93], [6.971, 3.882, 18.514], [5.85, 6.2, 21.041], [4.557, 2.242, 17.832], [7.631, 0.714, 12.992], [7.828, 10.17, 14.607], [7.758, 4.445, 23.963], [5.32, 3.477, 20.621], [0.041, 9.753, 21.737], [0.93, 5.219, 18.255], [2.502, 9.819, 22.064], [5.275, 3.542, 18.875], [5.564, 3.578, 14.629], [5.46, 7.864, 15.942], [5.326, 9.437, 22.149], [8.424, 10.22, 16.368], [7.071, 7.19, 15.177], [1.512, 8.655, 20.93], [0.269, 8.6, 17.464], [9.127, 6.302, 23.677], [3.545, 6.088, 23.453], [3.152, 2.429, 22.167], [1.356, 3.577, 18.787], [1.872, 8.573, 16.908], [8.516, 3.694, 21.504], [9.714, 8.888, 15.909], [6.203, 0.674, 20.228], [1.09, 5.206, 16.313], [6.857, 2.149, 13.453], [9.569, 4.068, 16.999], [6.461, 9.87, 19.011], [6.173, 10.011, 12.891], [0.999, 7.147, 21.489]]}, "structure_after_r2SCAN": {"cell_angstrom": [10.5, 10.5, 33.0], "elements": "Si Si O O Si O O Si O Si Si Si O O O O Si Si O O O O Si O O O O O Si O Si O O O O O Si O Si O Si O O O O O O O O O Si O Si Si Si Si O Si O O O O O Si Si O O O O O O Si O O O O O O Hf O O O O O Hf O O Hf O Hf O O Hf O O O Hf Hf O Hf Hf O O Hf O O O O Hf Hf O Hf Hf Hf O O O O Hf O O O O O O O Hf O Hf Hf O O Hf O O O O Hf Hf Hf O Hf O O O O O O O O O O O O O O O W O O O O O W O O O O W O W W W O W O W W W W O O O O O O O O O W O O", "tags": "100111101110010111010010101001011010100111000111111010001110000100111010112212212112222221111121121222211212222121211112221111112122212121211122111111111111111111111111111111111111111111111111", "positions_angstrom": [[7.886, 6.09, 14.082], [10.06, 7.42, 6.419], [2.42, 7.739, 7.558], [3.738, 7.875, 9.766], [0.162, 2.317, 13.261], [0.615, 3.625, 9.424], [6.363, 4.712, 10.682], [6.4, 3.985, 6.966], [5.277, 10.141, 10.451], [2.115, 0.515, 12.274], [10.218, 4.632, 15.423], [7.18, 6.887, 6.113], [9.618, 8.591, 7.471], [3.708, 0.46, 12.518], [2.889, 2.609, 8.482], [0.835, 9.287, 9.851], [10.241, 3.958, 10.712], [7.646, 4.714, 9.723], [6.654, 5.325, 6.023], [10.306, 5.472, 11.284], [2.307, 5.9, 5.762], [6.117, 7.909, 5.382], [4.913, 4.57, 11.381], [0.992, 3.598, 6.956], [4.048, 3.972, 10.159], [8.722, 7.001, 5.554], [7.47, 0.907, 11.047], [6.251, 1.048, 8.53], [8.091, 9.01, 7.836], [4.965, 3.722, 12.761], [3.432, 8.661, 8.408], [1.961, 0.947, 10.704], [4.381, 4.604, 15.33], [0.709, 1.144, 8.403], [8.691, 3.647, 10.362], [4.889, 4.062, 7.535], [9.105, 6.563, 11.287], [2.571, 5.163, 8.236], [4.986, 8.916, 6.008], [1.879, 7.322, 11.436], [1.566, 0.139, 9.347], [9.802, 8.015, 11.434], [0.806, 8.001, 5.515], [0.138, 6.085, 7.18], [6.625, 2.439, 6.385], [10.519, 6.834, 17.573], [9.443, 1.25, 12.97], [8.069, 6.482, 12.525], [0.333, 3.052, 11.865], [8.292, 6.221, 9.906], [3.49, 7.356, 11.272], [2.778, 10.134, 8.401], [0.82, 8.539, 11.298], [1.266, 2.675, 8.291], [3.678, 4.028, 8.602], [6.469, 0.862, 6.905], [4.215, 5.997, 11.666], [4.808, 9.91, 11.996], [6.966, 4.769, 14.164], [7.447, 4.266, 8.165], [7.717, 10.283, 6.849], [4.834, 8.659, 7.614], [3.55, 8.438, 5.321], [6.675, 0.154, 9.817], [1.484, 5.181, 7.01], [7.299, 7.582, 7.599], [4.683, 1.91, 15.028], [7.71, 9.494, 9.334], [-0.094, 3.374, 14.423], [5.354, 0.035, 5.98], [4.176, 8.469, 12.206], [2.321, 7.546, 5.943], [4.881, 10.203, 17.821], [2.554, 0.577, 16.351], [3.91, 4.21, 27.245], [6.355, 7.704, 27.293], [8.076, 0.719, 23.647], [6.675, 5.952, 25.481], [7.792, 0.704, 25.761], [5.243, 7.319, 23.241], [3.954, 5.949, 25.285], [10.366, 7.708, 23.327], [7.194, 9.001, 16.824], [9.209, 9.452, 25.284], [7.793, 4.203, 25.767], [9.163, 7.704, 27.242], [3.909, 0.705, 27.236], [2.544, 7.701, 25.763], [6.35, 0.7, 27.286], [1.694, 1.074, 22.065], [8.267, 9.482, 19.238], [0.604, 2.812, 22.003], [9.56, 9.674, 23.142], [5.936, 8.28, 19.446], [9.157, 0.706, 27.237], [8.993, 1.409, 15.751], [8.273, 2.646, 17.242], [10.457, 5.952, 26.87], [6.447, 2.521, 22.109], [2.544, 4.203, 25.767], [5.208, 9.45, 26.864], [6.674, 2.454, 25.479], [1.429, 9.453, 25.483], [10.549, 3.177, 20.075], [8.435, 6.154, 21.745], [6.354, 4.199, 27.296], [2.839, 7.519, 23.592], [9.202, 2.457, 25.285], [5.206, 5.95, 26.872], [2.54, 0.704, 25.765], [3.953, 2.46, 25.286], [6.8, 7.646, 21.973], [7.795, 7.702, 25.766], [4.59, 2.66, 23.191], [1.425, 5.951, 25.476], [2.754, 0.465, 23.722], [2.678, 5.864, 18.492], [3.235, 8.148, 19.497], [9.333, 2.469, 22.962], [9.161, 4.21, 27.242], [3.957, 9.45, 25.28], [1.424, 2.452, 25.475], [5.371, 4.688, 22.969], [5.303, 0.7, 23.39], [2.975, 4.418, 23.59], [7.355, 0.745, 17.388], [9.89, 0.198, 19.703], [10.63, 4.938, 23.209], [10.456, 9.451, 26.872], [6.828, 0.485, 21.963], [1.105, 7.7, 27.292], [1.1, 0.704, 27.294], [5.206, 2.452, 26.871], [0.747, 9.043, 19.004], [1.104, 4.2, 27.293], [7.838, 7.506, 23.732], [3.913, 7.703, 27.235], [4.131, 9.484, 23.218], [10.455, 2.453, 26.869], [4.624, 6.665, 19.318], [10.633, 0.84, 23.45], [7.052, 4.405, 21.65], [6.68, 9.451, 25.473], [9.203, 5.954, 25.284], [8.919, 1.043, 21.341], [4.335, 7.163, 14.598], [4.899, 9.722, 15.337], [9.366, 5.802, 14.691], [5.096, 5.103, 18.057], [9.911, 10.224, 17.487], [10.579, 5.108, 19.422], [4.967, 7.423, 17.202], [9.448, 2.03, 18.806], [1.274, 9.627, 12.414], [1.535, 1.488, 13.425], [1.07, 1.281, 20.062], [8.078, 9.226, 21.854], [4.235, 0.705, 16.383], [3.704, 6.1, 21.312], [6.561, 3.27, 16.233], [7.193, 3.381, 18.871], [6.166, 6.075, 20.655], [4.409, 2.186, 17.685], [7.657, 0.718, 12.925], [8.037, 10.01, 14.337], [8.087, 4.269, 23.56], [4.897, 3.55, 20.237], [0.339, 9.678, 21.401], [1.202, 5.084, 17.968], [2.847, 9.656, 21.61], [5.395, 3.454, 18.584], [5.549, 3.605, 14.65], [5.454, 7.944, 15.595], [5.605, 9.317, 21.838], [8.531, 10.179, 16.146], [7.074, 7.242, 14.894], [1.799, 8.555, 20.512], [0.423, 8.495, 17.125], [9.436, 6.169, 23.31], [3.844, 5.984, 23.084], [3.327, 2.2, 21.871], [1.495, 3.374, 18.285], [1.981, 8.462, 16.455], [8.838, 3.576, 21.168], [9.78, 8.755, 15.656], [6.289, 0.616, 19.906], [1.156, 5.099, 16.04], [6.951, 2.108, 13.598], [9.459, 4.166, 16.772], [6.565, 9.812, 18.707], [6.162, 10.062, 12.842], [1.294, 7.066, 21.125]]}, "notes_on_the_results": {"note": "This is one small cell. Its step scatters from cell to cell by 0.6 to 1.2 V, depending on the layer, so only the mean of many is a prediction. A state's shares are as the DFT code divides it among the atoms, and another division would give other shares. In 25 of the 108 cells in the mean, cutting 3 bonds or fewer would part the two films. The other 83 have a mean shift of −0.36 ± 0.10 V."}, "run_times": ["melt and quench of 2 cells with the learned potential PET-MAD, 64 runs (192 atoms): 2,823 to 6,207 s each on 4 vCPUs (AMD EPYC, Intel Xeon).", "r²SCAN relaxation, 128 runs (192 atoms): 179 to 1,510 s each on 16 vCPUs (AMD EPYC, Intel Xeon).", "HSE06 single point, 4 runs (192 atoms): 663 to 1,367 s each on 16 vCPUs (AMD EPYC, Intel Xeon)."]}